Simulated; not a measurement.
{"formula": "La3CuSiSe7", "space_group": "P6_3", "property": "barrier to an ion's migration", "of": {"ion": "Cu", "charge": 1, "mechanism": "vacancy", "path": "the easiest"}, "method": {"name": "HSE06 in a supercell, on paths from nudged elastic bands in the learned potential PET-MAD", "program": "The DFT code, with UPET 0.3.1 and ASE 3.30 for the paths", "known_error": "In our tests on 21 barriers of charged defects in insulators, nearly all of them vacancies, HSE06 missed the measured one by 0.16 eV on average and was too low in 17, where r²SCAN missed by 0.13 eV."}, "notes": ["The barrier is the least energy, above the lowest form of one isolated vacancy, at which the hops that were found join into an endless path. The energy to make the vacancy, its binding to other defects, and zero-point motion are left out.", "The supercell has 48 atoms and repeats every 10.7 Å, with the crystal's lattice held. The vacancy is made by removing Cu⁺, against a uniform background charge, so no polaron goes with it. The lattice is r²SCAN+rVV10's, and HSE06's own could give another barrier. Nothing is added to HSE06 for the dispersion forces that the ground state's method has. The potential has no notion of charge, so its own energies may be those of another charge.", "The potential's own figures come from structures that the learned potential PET-MAD relaxed and DFT didn't. The potential was trained on r²SCAN, and has no notion of charge.", "HSE06 samples the supercell's whole zone with one special k-point.", "The search follows a limited number of forms and hops, and can miss a lower path.", "Fixed settings of the search for hops, unless a run says otherwise: BFGS relaxes the defect's forms to 0.015 eV/Å or for 150 steps, whichever comes first. Each hop is first relaxed halfway along, in up to 5 of the roomiest ways past the atoms in between. Only hops that may bear on a barrier, and a few more, get a band, by one of those ways. Another way gets one only if its middle lies below that band's top, so a lower way can be missed. A band starts with 5 to 9 images between its ends, and has springs of 1 eV/Å² and the improved tangent. FIRE moves it to 0.3 eV/Å or for 25 steps, and then, with its top image climbing and looser limits for the others, to 0.04 eV/Å or for 80 steps. A band that passes a resting place is split there. A top image that hasn't settled is then moved on its own, by BFGS. A hop is given up if its ends relax to other places, if over 0.12 eV/Å is left on its top image, or if an atom jumps over 2.2 Å between images. In a larger cell BFGS relaxes each form and saddle to 0.01 eV/Å or for 110 steps, with a saddle kept from moving along its unstable mode, or along its band if none is found. It counts as lost there if its fastest atom's distance to one of its 4 nearest neighbours changes by over 0.3 Å. Any band still running 120 minutes into the search is stopped, and so is any relaxation at 180 minutes.", "Fixed settings of the denser bands in PET-MAD: up to 12 hops that still have no saddle, and may decide the easiest path or the barrier that was asked for, get such bands from two starts, and keep the lower. Those have 7 to 35 images between their ends, whatever number the run has set, and springs of 5 eV/Å². FIRE moves them whole for up to 250 steps, and only then do their top images climb, by BFGS. They are given up 220 minutes into the search, and in this potential the search's other two limits on time are 180 minutes longer than usual.", "Fixed settings of DFT's correction of a hop: it takes up to 10 quasi-Newton steps, which start from the potential's force constants and move no atom over 0.2 Å. They end once the next is predicted to change the energy by under 0.02 eV, or 0.06 after the last that is allowed, and that change is added. A saddle whose first forces reach 0.15 eV/Å (rms) is also tested by a step off it, if any step is left. HSE06 takes its own such steps after the semilocal functional's, from that one's geometry and force constants wherever it has settled the cell.", "The remaining notes are on the crystal's structure and ground state.", "r²SCAN+rVV10 puts Cu's and Ag's filled d levels too high, so such a compound's gap is typically 0.6 to 1.1 eV too narrow, and can close."], "caution": "Some of these results are doubtful; see the notes after them.", "values": {"barrier_eV": 0.46, "path_crosses_the_crystal": "along c", "hops_calculated_in_DFT": [{"between": "two Cu sites", "length_Å": 3.05, "direction": "along c", "saddle_above_the_lowest_form_eV": 0.46}], "neighbours_of_the_moving_ion": {"at_the_limiting_saddle": "6 Se at 2.72 to 2.90 Å and 6 La at 3.57 to 3.71 Å", "nearest_other_atom_there": "Cu at 4.50 Å", "nearest_Se_there_had_they_not_moved": "2.76 to 2.87 Å", "nearest_Se_when_it_is_on_its_lattice_site": "3 at 2.37 Å"}, "by_the_learned_potential_alone": {"barrier_without_size_correction_eV": 0.43, "energies_along_the_limiting_hop_without_size_correction_eV": [0.01, 0.13, 0.31, 0.43, 0.31, 0.14, 0.0], "limiting_hop_bows_by_Å": 0.0}}, "structure": {"cell": {"a": 10.713, "c": 6.099}, "sites": [["La", "6c", 0.1281, 0.3565, 0], ["Cu", "2a", 0, 0, 0.4748], ["Si", "2b", "1/3", "2/3", 0.5874], ["Se", "2b", "1/3", "2/3", 0.2191], ["Se", "6c", 0.0899, 0.2516, 0.4855], ["Se", "6c", 0.1079, 0.5837, 0.7292]], "relaxed_in": "r²SCAN+rVV10", "starting_structure": "a calculated one from the Materials Project"}, "ground_state": {"method": "r²SCAN+rVV10", "program": "dft", "energy_above_hull_meV_per_atom": 0, "magnetic_order": "none"}, "notes_on_the_results": {"notes": ["The barrier isn't corrected for the strain between the defect and its periodic copies, which is often worth 0.1 eV. The potential's correction, from a cell of 288 atoms (18.6 Å), wasn't applied, since not every form and saddle could be followed into that cell.", "For comparison, r²SCAN+rVV10 by the DFT code puts the limiting saddle 0.57 eV above the same form of the vacancy, in the same supercell, where HSE06 has 0.46.", "On the vacancy as r²SCAN+rVV10 had relaxed it, HSE06 found forces of 0.09 eV/Å (rms), and took 1 step, which moved atoms by up to 0.08 Å. On the saddle as r²SCAN+rVV10 had relaxed it, HSE06 found forces of 0.10 eV/Å (rms), and took 2 steps, which moved atoms by up to 0.11 Å.", "In the supercell the potential has 0.43 eV for the saddle that limits its own easiest path, and on the same structures, with no atom moved, a second potential, PET-OMat, has 0.43 eV."]}, "run_times": {"this_property": ["HSE06 single point, 6 runs: from 31 s (24 atoms, 2×2×2 k-mesh) to 65 s (47 atoms, 1 k-point, charged cell) on 16 vCPUs (AMD EPYC), summing to 5.1 min.", "r²SCAN+rVV10 single point, 5 runs: from 14 s (24 atoms, 2×2×2 k-mesh) to 32 s (47 atoms, 1 k-point, charged cell) on 4 vCPUs (AMD EPYC), summing to 2.2 min.", "The learned potential PET-MAD, relaxations and nudged elastic bands for a vacancy's hops, then single points of the smaller cell in PET-OMat (47 atoms, at least 1 path, minima and saddles relaxed again with 287 atoms): 2.1 min on 16 vCPUs (AMD EPYC).", "The learned potential PET-MAD, finite-difference Hessian to precondition DFT's steps, 2 runs (47 atoms): 35 to 37 s each on 4 vCPUs (AMD EPYC).", "Together these used 2.2 vCPU-hours."]}}